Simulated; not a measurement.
{"formula": "MgCoP", "space_group": "P4/nmm", "property": "altermagnetism and spin splitting", "method": {"name": "r²SCAN", "program": "dft", "known_error": "Its classing of a given order agreed with a second analysis for all 137 antiferromagnets in our tests, so it is as sure as the calculated order and structure."}, "notes": ["The remaining notes are on the crystal's structure and ground state.", "r²SCAN puts the magnetic metals Cr, Fe and Co too low in energy beside many of their compounds, so one that has been made can seem unstable, most of all where that element is among its competing phases.", "r²SCAN can give a metal moments that are too large, or that the real one lacks, and can choose the wrong order."], "values": {"is_altermagnet": false, "largest_spin_moment_within_a_sphere_μB": 0.81}, "structure": {"origin_choice": 2, "cell": {"a": 3.772, "c": 5.812}, "sites": [["Mg", "2c", 0.25, 0.25, 0.3301], ["Co", "2a", 0.75, 0.25, 0], ["P", "2c", 0.25, 0.25, 0.7847]], "relaxed_in": "r²SCAN", "starting_structure": "a calculated one from the Alexandria database"}, "ground_state": {"method": "r²SCAN", "program": "dft", "energy_above_hull_meV_per_atom": 59, "magnetic_order": "antiferromagnetic"}, "notes_on_the_results": {"notes": ["In the calculated order, spins are parallel out to 5.34 Å, and opposed in all of the Co–Co pairs at 5.81 Å and in none at 5.96 Å. The real crystal's pattern can be another.", "It isn't an altermagnet, since a translation takes one spin's atoms to the other's, which makes the two spins' bands the same at every k-point. None of the orders that were searched is one.", "The remaining notes are on the crystal's structure and ground state.", "Another structure of this formula, one from OQMD in space group Pnma, lies 6 meV per atom below the crystal."]}}